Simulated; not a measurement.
{"formula": "MgSnO3", "space_group": "I4/mcm", "property": "surface energy and band edges", "of": {"face": "(1 0 1)", "termination": "half a plane of MgO, with O at 0.40 Å beneath it as cut"}, "method": {"name": "r²SCAN on a slab", "program": "dft"}, "notes": ["The cut leaves half of one plane on each side, and a face that ends in a whole plane can have very different values.", "The cut breaks 11.4 Sn–O (1.95 to 2.06 Å) and 7.6 Mg–O (2.32 Å) bonds per nm², besides 15.3 Mg–O (2.75 Å) contacts, for the two new faces together.", "The slab is bare and stoichiometric. A learned potential (PET-OMat) chose its cut and starting positions, from which r²SCAN relaxed it, with its middle held.", "The values leave out spin–orbit coupling.", "The remaining notes are on the crystal's structure and ground state.", "The gap of an oxide of Zn, Cd, In or tetravalent Sn in r²SCAN is often half the real one."], "caution": "Some of these results are doubtful; see the notes after them.", "values": {"surface_energy_J_per_m2": null, "ionisation_energy_eV": null, "electron_affinity_eV": null}, "structure": {"cell": {"a": 5.491, "c": 7.815}, "sites": [["Mg", "4b", 0, 0.5, 0.25], ["Sn", "4c", 0, 0, 0], ["O", "4a", 0, 0, 0.25], ["O", "8h", 0.1615, 0.6615, 0]], "relaxed_in": "r²SCAN", "starting_structure": "a guess, made by putting other elements into another crystal's structure, and relaxing or resizing it with learned potentials", "slab": {"atoms": 100, "thickness_A": 22.5, "surface_cell": {"a": 5.49, "b": 9.55, "gamma": 90.0}}}, "ground_state": {"method": "r²SCAN", "program": "dft", "energy_above_hull_meV_per_atom": 369, "magnetic_order": "none"}, "notes_on_the_results": {"notes": ["More than 3.5 Å below the face, neighbouring atoms move 1.2 Å against each other as the slab relaxes, so it may no longer be a piece of this crystal. The relaxed slab lies lower in energy than the crystal. So its figures are unreliable, and none is given as a value.", "The remaining notes are on the crystal's structure and ground state.", "Another structure of this formula, one from the Materials Project in space group R-3, lies 360 meV per atom below the crystal."], "on_the_method": {"known_error": "None applies, since it gives no value."}}, "run_times": {"this_property": ["The learned potential PET-OMat, first guess at the structure, which DFT may not use (10 atoms): 11 s on 4 vCPUs (AMD EPYC).", "The learned potential PET-OMat, screening and relaxations of candidate slabs, 3 runs (at most 128 atoms): from 2.1 min (1 face) to 11 min (12 faces) on 16 vCPUs (AMD EPYC), summing to 17 min.", "r²SCAN relaxation in a fixed cell, 7 runs (cell with vacuum): from 24 s (40 atoms, 9 k-points, 6 steps) to 2.3 min (160 atoms, 4 k-points, 11 steps) on 16 vCPUs (AMD EPYC), summing to 6.9 min.", "r²SCAN single point, 13 runs: from 8 s (20 atoms, 88 k-points) to 6.5 min (100 atoms, 60 k-points, cell with vacuum) on 16 vCPUs (AMD EPYC), summing to 16 min.", "r²SCAN single point, 6 runs: from 7 s (10 atoms, 108 k-points) to 83 s (10 atoms, 1,500 k-points) on 4 vCPUs (AMD EPYC), summing to 2.9 min.", "r²SCAN single point with band energies, 3 runs (cell with vacuum): from 46 s (60 atoms, 12 k-points, bands at 29 k-points) to 2.8 min (160 atoms, 6 k-points, bands at 14 k-points) on 16 vCPUs (AMD EPYC), summing to 5.3 min.", "r²SCAN single point with band energies (10 atoms, 75 k-points, bands at 1 k-point): 9 s on 4 vCPUs (AMD EPYC).", "HSE06 single point with band energies (10 atoms, 75 k-points, bands at 1 k-point): 10 s on 16 vCPUs (AMD EPYC).", "Together these used 12 vCPU-hours.", "These runs were for 6 cuts of its faces together."]}}